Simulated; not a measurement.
{"formula": "CeCr2IO8", "space_group": "Cmmm", "property": "magnetic ground state among collinear orders", "method": {"name": "r²SCAN", "program": "dft", "known_error": "On oxides and halides that come out as metals without a U in our tests, it told rightly whether a magnet has a net moment or is an antiferromagnet in 25 of 44, and gave moments to 32 of 38 that have no magnetic order. Its competing phases and elements may have used any of our builds. Put on one zero, their energies agreed within 0.13 meV per atom in nine of ten, but about one magnetic run in fifty ended in another state."}, "notes": ["The moments are spins alone, and a site's is that within a sphere whose radius is about 0.4 of its atom's shortest bond.", "A label such as O2 counts that element's sites, in the structure's order.", "The values with spin–orbit coupling rest on a further run, with no atom moved and the spins started along c. All the others leave it out.", "r²SCAN leaves the 4f electron of trivalent Ce at the Fermi level, which can make an insulator a metal. A partly filled 4f shell has several states in r²SCAN, and a calculation can end in one that is up to 0.1 eV per atom above the lowest.", "Plain r²SCAN's moments in the antiferromagnetic metals that we tested were about right where the measured ones are large, but 1 to 2 μB too high where those are about 2 μB or less. Plain r²SCAN also gives moments, small or large, to many metals that have no magnetic order.", "Without a U, r²SCAN can turn an insulating oxide or halide with moments into a metal."], "caution": "Some of these results are doubtful; see the notes after them.", "structure": {"cell": {"a": 6.591, "b": 6.571, "c": 6.601}, "sites": [["Ce", "2a", 0, 0, 0], ["Cr", "4l", 0, 0.5, 0.2549], ["I", "2d", 0, 0, 0.5], ["O", "4g", 0.3244, 0, 0], ["O", "4h", 0.308, 0, 0.5], ["O", "8n", 0, 0.2021, 0.2769]], "relaxed_in": "r²SCAN", "starting_structure": "a calculated one from the Alexandria database"}, "values": {"magnetic_order": "antiferromagnetic", "kind_of_order_is_decided_in_this_method": false, "net_moment_μB_per_formula_unit": 0.0, "site_moments_μB": {"Cr": [2.36, -2.36], "I": [0.03, -0.03], "O2": [0.04, -0.04], "O3": [0.03, -0.03]}, "with_spin_orbit": {"sizes_of_spin_moments_μB": {"Cr": 2.37}}, "without_it_on_the_same_k_points": {"sizes_of_spin_moments_μB": {"Cr": 2.37}}, "list_of_orders": [{"order": "the ground state's order (spins opposed in none of the Cr–Cr pairs at 3.24 Å, all at 3.36 Å and none at 4.65 Å)", "energy_meV_per_magnetic_atom": -2.2}, {"order": "parallel spins", "energy_meV_per_magnetic_atom": 0}, {"order": "spins opposed in none of the Cr–Cr pairs at 3.24 Å, all at 3.36 Å and half at 4.65 Å", "energy_meV_per_magnetic_atom": 1.9}, {"order": "spins opposed in none of the Cr–Cr pairs at 3.24 Å, none at 3.36 Å and half at 4.65 Å", "energy_meV_per_magnetic_atom": 5.8}, {"order": "spins opposed in all of the Cr–Cr pairs at 3.24 Å, all at 3.36 Å and all at 4.65 Å", "energy_meV_per_magnetic_atom": 18.1}]}, "ground_state": {"method": "r²SCAN", "program": "dft", "energy_above_hull_meV_per_atom": 244}, "notes_on_the_results": {"notes": ["By their coarse meshes of k-points, the list's energies can be several meV off.", "The magnetic order is undecided, since the lowest states are too close to rank with confidence. One of them has a net moment of 5.5 μB per formula unit, and the values are for another. Spins are parallel out to 3.24 Å, and opposed in all of the Cr–Cr pairs at 3.37 Å and in none at 4.65 Å. The spins form (001) layers 3.4 Å apart, two up and two down.", "This is the lowest state found from 14 collinear starts. The list's distances and energies, per Cr, are from rougher runs with fewer k-points, on the structure relaxed from parallel spins. With the two compared states relaxed and with the full k-points, this state lies 3.2 meV per Cr below parallel spins. The list leaves out further states, from +13.2 up.", "The ground state's Fermi level lies about 0.6 eV below a gap of about 0.6 eV, with 2 holes between them for every 24 atoms."]}}